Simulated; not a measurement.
{"material": "Fe(110) on Sc₂O₃(110) (bixbyite structure)", "family": "metal films on oxides and halides", "design": {"metal": "Fe(110)", "substrate": "Sc2O3(110)"}, "interface": "Fe(110) on Sc₂O₃(110) (bixbyite structure)", "metal_structure": "bcc", "model": "A clean film on a clean face, at 0 K. It is strained to a common cell with at least six of its atoms to a layer, and never to a smaller one or a multiple of that, even where the two lattices match, so it usually meets the face at many different sites. The work of adhesion is the work to part them, or twice the metal's surface energy if that is less. The contact angle follows from it by the Young–Dupré equation.", "method": "r²SCAN+rVV10 with PAW at 450 eV, in the DFT code. The learned potential PET-MAD searched for the face's reconstruction and the film's placing, and DFT relaxed the lowest that it found, with the ceramic's lower half held and the film's outer layers rigid. There is no dipole correction. Each material's crystal and surface energy, and an insulator's band edges, were calculated once beforehand, and aren't among this design's timed runs.", "check_against_measurements": {"summary": "The work of adhesion was compared with published wetting, mostly read at second hand (Harding 1970, Ogino 1973, Li 1992, Gladkikh 2015, and others). Nearly all is of liquid drops, whose works were divided by 0.78, the median ratio of the liquids' measured tensions to the calculated surface energies. On 46 pairs, changes were 0.73 J/m² off, against 0.84 for predicting none, but changes of substrate alone were no better than predicting none, and Fe, Co and Ni on silica came out about 1 J/m² too low. So the least change is supported only for a change of metal. A single contact angle, fitted to all pairs, does better, at 0.60. Pairs that reacted in the laboratory were left out, though some are allowed here, such as Ti on MgO. The angle was not scored, and the height and the barrier are unchecked. Three pairs that were found later, on Y₂O₃ and BaTiO₃, were missed by 0.4 to 0.6 J/m², and leave those figures nearly as they are. Only 16 of the listed crystals were compared, so the rest are unchecked, as are films of Sb, Bi and compounds.", "properties": {"work of adhesion": {"bar": "missed, with an error in a change of 0.73 J/m² where at most 0.45 was allowed, and 73% of signs right where 80% were needed", "least_change_taken_as_resolved": "0.8 J/m²"}}, "failed": {"a work of adhesion's change between two substrates": "an error in a change of 0.68 J/m², against a bar of 0.45 and 0.60 for predicting no change"}}, "warnings": ["PET-MAD has no spin and distorts iron films, so this placing is little better than random. A defect left in the film can lower the work by about 0.25 J/m².", "The pair was screened for reactions by a potential with no spin, which can miss this metal's."], "work_of_adhesion_J_per_m2": 1.49, "work_to_part_J_per_m2": 1.49, "work_to_part_before_sides_relax_J_per_m2": 1.99, "work_to_part_by_PET_MAD_J_per_m2": 1.66, "contact_angle_degrees": 118, "metal_surface_energy_J_per_m2": 2.84, "ceramic_surface_energy_mean_of_both_faces_J_per_m2": 1.65, "first_layer_above_highest_ceramic_atom_angstrom": 1.78, "first_layer_to_nearest_ceramic_atom": {"Fe–Sc": {"least_angstrom": 2.64, "mean_angstrom": 2.98}, "Fe–O": {"least_angstrom": 2.0, "mean_angstrom": 2.62}}, "in_the_top_angstrom_of_a_cell_of_the_bare_face": "6 O and 4 Sc", "area_angstrom2": 68.1, "film_principal_strains": [-0.0077, -0.0077], "angle_as_laid_between_film_shortest_in_plane_bond_and_face_shortest_repeat_degrees": 15.8, "k_mesh": [3, 3, 1], "electron_barrier_with_HSE06_edges_eV": 1.98, "ceramic_HSE06_gap_on_its_mesh_eV": 5.7, "barrier_range_over_the_middle_atoms_eV": 0.3, "barrier_definition": "The bulk's HSE06 conduction edge, lined up on the electrostatic potential at the slab's middle atoms, less the slab's r²SCAN+rVV10 Fermi level. The range is the span of those atoms' line-ups. That span is between single sites of a thin, relaxed slab, and isn't the mean's error. In 173 test designs the innermost atoms alone moved the mean by at most about 0.25 eV.", "bulk_HSE06_and_r2SCAN_edges_seconds_on_16_CPUs": 738, "structure_relaxed_by_PET_MAD": {"cell_angstrom": [[-2.833, 8.012, 0.0], [-8.498, 0.0, 0.0], [0.0, 0.0, 31.14]], "elements": ["Sc", "O", "O", "O", "Sc", "Sc", "O", "O", "O", "Sc", "O", "Sc", "O", "O", "Sc", "Sc", "O", "O", "Sc", "O", "Sc", "O", "O", "O", "Sc", "Sc", "O", "O", "O", "Sc", "O", "Sc", "O", "O", "Sc", "Sc", "O", "O", "Sc", "O", "Sc", "O", "O", "O", "Sc", "Sc", "O", "O", "O", "Sc", "O", "Sc", "O", "O", "Sc", "Sc", "O", "O", "Sc", "O", "Sc", "O", "O", "O", "Sc", "Sc", "O", "O", "O", "Sc", "O", "Sc", "O", "O", "Sc", "Sc", "O", "O", "Sc", "O", "Fe", "Fe", "Fe", "Fe", "Fe", "Fe", "Fe", "Fe", "Fe", "Fe", "Fe", "Fe", "Fe", "Fe", "Fe", "Fe", "Fe", "Fe", "Fe", "Fe", "Fe", "Fe", "Fe", "Fe", "Fe", "Fe", "Fe", "Fe", "Fe", "Fe", "Fe", "Fe", "Fe", "Fe", "Fe", "Fe", "Fe", "Fe", "Fe", "Fe", "Fe", "Fe", "Fe", "Fe", "Fe", "Fe", "Fe", "Fe"], "positions_angstrom": [[-7.443, 5.086, 5.617], [-3.142, 1.201, 5.5], [-3.72, 6.732, 5.508], [-8.065, 7.026, 5.58], [-4.467, 2.662, 5.794], [-10.151, 6.725, 5.796], [-7.642, 0.672, 5.874], [-9.337, 4.728, 5.83], [-6.386, 3.327, 5.669], [-1.221, 0.722, 5.96], [-3.653, 3.979, 7.0], [-6.903, 7.855, 7.01], [-6.36, 5.746, 7.156], [-9.188, 2.316, 7.304], [-4.261, 5.977, 7.326], [-7.137, 2.012, 7.245], [-5.024, 1.665, 7.42], [-2.196, 6.198, 7.683], [-1.625, 4.112, 7.621], [-4.843, 7.965, 7.674], [-4.477, 3.147, 8.888], [-7.681, 0.73, 8.933], [-7.677, 7.304, 8.915], [-6.605, 3.238, 8.996], [-6.884, 5.288, 9.134], [-1.202, 1.279, 9.107], [-8.908, 4.862, 9.195], [-4.722, 5.174, 9.267], [-2.437, 3.002, 9.269], [-9.705, 6.878, 9.362], [-2.162, 0.096, 10.507], [-6.889, 1.864, 10.559], [-4.737, 2.042, 10.587], [-2.42, 5.863, 10.77], [-7.082, 8.01, 10.808], [-1.422, 4.009, 10.836], [-8.91, 2.149, 10.91], [-6.601, 5.97, 11.083], [-4.452, 6.153, 11.085], [-9.168, 7.912, 11.157], [-1.624, 1.15, 12.309], [-8.902, 4.978, 12.447], [-6.602, 2.837, 12.422], [-2.43, 3.146, 12.491], [-10.112, 6.72, 12.548], [-4.452, 2.722, 12.576], [-4.745, 4.778, 12.681], [-3.656, 0.733, 12.744], [-3.654, 7.29, 12.743], [-6.882, 4.883, 12.845], [-9.272, 8.004, 13.958], [-9.729, 3.861, 14.071], [-0.704, 1.795, 14.068], [-6.324, 6.337, 14.291], [-7.092, 1.992, 14.238], [-4.244, 6.005, 14.288], [-2.182, 5.67, 14.351], [-5.0, 2.25, 14.623], [-4.452, 0.17, 14.552], [-7.673, 4.0, 14.752], [-10.134, 7.123, 15.75], [-4.819, 4.728, 16.008], [-2.055, 3.281, 15.934], [-3.784, 7.262, 15.906], [-1.254, 1.268, 16.048], [-6.839, 5.36, 16.123], [-3.302, 0.901, 16.234], [-7.575, 1.154, 16.078], [-8.097, 7.031, 16.226], [-4.053, 2.852, 16.42], [-7.714, 4.267, 17.681], [-3.979, 5.9, 17.496], [-10.423, 5.962, 17.353], [-5.312, 1.899, 17.862], [-1.332, 4.101, 17.724], [-7.226, 8.016, 17.771], [-5.939, 6.441, 17.825], [-0.793, 1.997, 17.968], [-7.272, 2.299, 17.653], [-3.407, 3.9, 18.365], [-5.878, 6.345, 19.755], [-7.99, 7.591, 20.294], [-10.467, 7.988, 19.996], [-12.919, 8.311, 19.933], [-6.516, 9.546, 20.267], [-8.913, 9.961, 19.858], [-11.681, 10.269, 19.85], [-13.752, 11.685, 20.114], [-7.595, 12.062, 19.868], [-10.24, 12.35, 19.702], [-9.43, 5.677, 20.186], [-11.88, 6.107, 20.084], [-4.882, 5.498, 21.736], [-7.316, 5.812, 21.604], [-9.566, 7.097, 21.892], [-11.945, 7.564, 21.8], [-5.932, 7.836, 21.649], [-8.142, 9.139, 21.854], [-10.502, 9.553, 21.724], [-13.058, 9.928, 21.682], [-6.76, 11.158, 21.831], [-9.127, 11.544, 21.661], [-11.628, 11.879, 21.578], [-13.777, 13.095, 21.864], [-5.925, 6.703, 23.622], [-8.286, 7.371, 23.622], [-10.646, 8.039, 23.622], [-13.007, 8.706, 23.622], [-6.869, 9.374, 23.622], [-9.23, 10.042, 23.622], [-11.59, 10.709, 23.622], [-13.951, 11.377, 23.622], [-7.813, 12.045, 23.622], [-10.174, 12.712, 23.622], [-9.702, 5.368, 23.622], [-12.063, 6.036, 23.622], [-5.453, 5.368, 25.64], [-7.814, 6.036, 25.64], [-10.174, 6.703, 25.64], [-12.535, 7.371, 25.64], [-6.397, 8.039, 25.64], [-8.758, 8.706, 25.64], [-11.118, 9.374, 25.64], [-13.479, 10.042, 25.64], [-7.341, 10.709, 25.64], [-9.702, 11.377, 25.64], [-12.063, 12.045, 25.64], [-14.423, 12.712, 25.64]]}, "structure_relaxed_by_DFT": {"cell_angstrom": [[-2.833, 8.012, 0.0], [-8.498, 0.0, 0.0], [0.0, 0.0, 31.14]], "elements": ["Sc", "O", "O", "O", "Sc", "Sc", "O", "O", "O", "Sc", "O", "Sc", "O", "O", "Sc", "Sc", "O", "O", "Sc", "O", "Sc", "O", "O", "O", "Sc", "Sc", "O", "O", "O", "Sc", "O", "Sc", "O", "O", "Sc", "Sc", "O", "O", "Sc", "O", "Sc", "O", "O", "O", "Sc", "Sc", "O", "O", "O", "Sc", "O", "Sc", "O", "O", "Sc", "Sc", "O", "O", "Sc", "O", "Sc", "O", "O", "O", "Sc", "Sc", "O", "O", "O", "Sc", "O", "Sc", "O", "O", "Sc", "Sc", "O", "O", "Sc", "O", "Fe", "Fe", "Fe", "Fe", "Fe", "Fe", "Fe", "Fe", "Fe", "Fe", "Fe", "Fe", "Fe", "Fe", "Fe", "Fe", "Fe", "Fe", "Fe", "Fe", "Fe", "Fe", "Fe", "Fe", "Fe", "Fe", "Fe", "Fe", "Fe", "Fe", "Fe", "Fe", "Fe", "Fe", "Fe", "Fe", "Fe", "Fe", "Fe", "Fe", "Fe", "Fe", "Fe", "Fe", "Fe", "Fe", "Fe", "Fe"], "positions_angstrom": [[-7.443, 5.086, 5.617], [-3.142, 1.201, 5.5], [-3.72, 6.732, 5.508], [-8.065, 7.026, 5.58], [-4.467, 2.662, 5.794], [-10.151, 6.725, 5.796], [-7.642, 0.672, 5.874], [-9.337, 4.728, 5.83], [-6.386, 3.327, 5.669], [-1.221, 0.722, 5.96], [-3.653, 3.979, 7.0], [-6.903, 7.855, 7.01], [-6.36, 5.746, 7.156], [-9.188, 2.316, 7.304], [-4.261, 5.977, 7.326], [-7.137, 2.012, 7.245], [-5.024, 1.665, 7.42], [-2.196, 6.198, 7.683], [-1.625, 4.112, 7.621], [-4.843, 7.965, 7.674], [-4.477, 3.147, 8.888], [-7.681, 0.73, 8.933], [-7.677, 7.304, 8.915], [-6.605, 3.238, 8.996], [-6.884, 5.288, 9.134], [-1.202, 1.279, 9.107], [-8.908, 4.862, 9.195], [-4.722, 5.174, 9.267], [-2.437, 3.002, 9.269], [-9.705, 6.878, 9.362], [-2.162, 0.096, 10.507], [-6.889, 1.864, 10.559], [-4.737, 2.042, 10.587], [-2.42, 5.863, 10.77], [-7.082, 8.01, 10.808], [-1.422, 4.009, 10.836], [-8.91, 2.149, 10.91], [-6.601, 5.97, 11.083], [-4.452, 6.153, 11.085], [-9.168, 7.912, 11.157], [-1.622, 1.146, 12.317], [-8.899, 4.983, 12.42], [-6.61, 2.826, 12.412], [-2.428, 3.141, 12.481], [-10.118, 6.716, 12.553], [-4.456, 2.721, 12.575], [-4.738, 4.773, 12.665], [-3.652, 0.722, 12.722], [-3.654, 7.286, 12.735], [-6.879, 4.874, 12.842], [-9.296, 8.013, 13.95], [-9.71, 3.849, 14.054], [-0.686, 1.776, 14.058], [-6.32, 6.332, 14.263], [-7.09, 2.0, 14.263], [-4.247, 6.005, 14.294], [-2.178, 5.656, 14.336], [-4.998, 2.247, 14.572], [-4.455, 0.154, 14.522], [-7.673, 4.006, 14.701], [-10.148, 7.122, 15.74], [-4.812, 4.736, 15.963], [-2.007, 3.254, 15.898], [-3.776, 7.253, 15.897], [-1.24, 1.256, 16.074], [-6.827, 5.333, 16.119], [-3.286, 0.877, 16.147], [-7.593, 1.165, 16.121], [-8.106, 6.999, 16.171], [-4.045, 2.859, 16.365], [-7.698, 4.17, 17.609], [-3.963, 5.867, 17.504], [-10.418, 5.933, 17.319], [-5.263, 1.914, 17.693], [-1.31, 4.082, 17.642], [-7.24, 8.032, 17.663], [-5.938, 6.45, 17.788], [-0.87, 1.953, 18.091], [-7.258, 2.191, 17.783], [-3.406, 3.883, 18.277], [-5.784, 6.645, 19.767], [-8.106, 7.338, 20.26], [-10.436, 7.942, 20.128], [-12.802, 8.655, 19.888], [-6.69, 9.286, 20.169], [-9.048, 9.928, 20.193], [-11.477, 10.658, 20.133], [-13.861, 11.39, 20.039], [-7.674, 12.002, 19.948], [-10.108, 12.661, 19.724], [-9.568, 5.386, 20.221], [-11.94, 6.027, 20.257], [-5.303, 5.316, 22.045], [-7.642, 5.933, 22.106], [-10.029, 6.658, 22.176], [-12.401, 7.35, 22.12], [-6.232, 7.946, 22.096], [-8.596, 8.657, 22.176], [-10.965, 9.325, 22.127], [-13.334, 9.978, 22.07], [-7.199, 10.669, 22.104], [-9.561, 11.362, 22.064], [-11.922, 11.982, 22.128], [-14.282, 12.644, 22.146], [-5.787, 6.641, 24.15], [-8.148, 7.308, 24.15], [-10.508, 7.976, 24.15], [-12.869, 8.644, 24.15], [-6.732, 9.311, 24.15], [-9.092, 9.979, 24.15], [-11.453, 10.647, 24.15], [-13.813, 11.314, 24.15], [-7.676, 11.982, 24.15], [-10.036, 12.65, 24.15], [-9.564, 5.305, 24.15], [-11.925, 5.973, 24.15], [-5.315, 5.305, 26.169], [-7.676, 5.973, 26.169], [-10.036, 6.641, 26.169], [-12.397, 7.308, 26.169], [-6.259, 7.976, 26.169], [-8.62, 8.644, 26.169], [-10.981, 9.311, 26.169], [-13.341, 9.979, 26.169], [-7.204, 10.647, 26.169], [-9.564, 11.314, 26.169], [-11.925, 11.982, 26.169], [-14.286, 12.65, 26.169]]}, "notes_on_the_results": {"warnings": ["The ceramic's highest atom, from which the height is taken, is one O that stands 0.21 Å higher than the top of the bare face. It needn't have risen alone."]}, "run_times": ["search of a film's placings with PET-MAD (128 atoms): 148 s on 16 vCPUs (AMD EPYC).", "r²SCAN+rVV10 relaxation of a slab (128 atoms): 1,069 s on 60 vCPUs (Intel Xeon).", "r²SCAN+rVV10 relaxation of a slab, 5 runs (48 to 80 atoms): 131 to 519 s each on 16 vCPUs (AMD EPYC, Intel Xeon).", "r²SCAN+rVV10 levels of a slab (128 atoms): 103 s on 60 vCPUs (Intel Xeon)."]}